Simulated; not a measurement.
{"formula": "Cs2SO3", "space_group": "P-3m1", "property": "effective masses", "method": {"name": "r²SCAN without spin–orbit coupling or phonons, as the bare bands' conductivity masses, averaged over each edge's carriers at 300 K", "program": "The DFT code and BoltzTraP2 26.3.1", "known_error": "We have no test on bands as narrow as its holes', whose masses depend strongly on the functional, and whose real carriers often hop as small polarons, while in our tests the electrons' masses of 12 semiconductors were 8% off HSE06's."}, "notes": ["A carrier's mass is the harmonic mean over directions.", "The distance to the next band is the least at one k-point, among the states within 0.1 eV of the edge.", "Coordinates of k are in the reciprocal axes of the conventional cell.", "The remaining notes are on the crystal's structure and ground state.", "The gap in r²SCAN is typically 20 to 30% too narrow, by our tests."], "values": {"electron_mass_mₑ": 1.4, "electron_masses_by_direction_mₑ": {"in the ab plane": 1.4, "along c": 1.4}, "electron_density_of_states_mass_mₑ": 4.1, "effective_density_of_conduction_states_at_300_K_per_cm3": 2.1e+20, "conduction_bottom_at": "near k = (0.28, 0, 0.34)", "distance_to_the_next_conduction_band_eV": 0.0, "hole_mass_mₑ": 3.4, "hole_masses_by_direction_mₑ": {"in the ab plane": 6.7, "along c": 1.7}, "hole_density_of_states_mass_mₑ": 6.6, "effective_density_of_valence_states_at_300_K_per_cm3": 4.3e+20, "valence_top_at": "L", "distance_to_the_next_valence_band_eV": 0.0}, "structure": {"cell": {"a": 6.452, "c": 7.864}, "sites": [["Cs", "1a", 0, 0, 0], ["Cs", "1b", 0, 0, 0.5], ["Cs", "2d", "1/3", "2/3", 0.1794], ["S", "2d", "1/3", "2/3", 0.6926], ["O", "6i", 0.2075, 0.7925, 0.7701]], "relaxed_in": "r²SCAN", "starting_structure": "a calculated one from the Alexandria database"}, "ground_state": {"method": "r²SCAN", "program": "dft", "energy_above_hull_meV_per_atom": 102, "magnetic_order": "none"}, "run_times": {"this_property": ["r²SCAN single point with band energies, 3 runs (12 atoms, 36 k-points): from 5 s (bands at 1 k-point) to 17 s (bands at 61 k-points) on 4 vCPUs (Intel Xeon), summing to 32 s.", "r²SCAN single point with band energies, 4 runs (12 atoms, 36 k-points): from 13 s (bands at 261 k-points) to 31 s (bands at 320 k-points) on 16 vCPUs (Intel Xeon), summing to 72 s.", "BoltzTraP2, band interpolation and Boltzmann transport (12 atoms, 5 bands, 524 irreducible k-points): 27 s on 4 vCPUs (AMD EPYC).", "Together these used 23 vCPU-minutes."]}}